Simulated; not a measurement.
{"formula": "Mg2CrV3O8", "space_group": "R-3", "property": "phonon spectrum", "method": {"name": "harmonic phonons by finite displacements in r²SCAN+U", "program": "The DFT code for the forces and phonopy 4.13 for the interpolation, with our own scripts for the force constants and sums", "known_error": "In our tests of r²SCAN on magnetic insulators, mostly with a U, the highest optical frequency at Γ, without any longitudinal shift, was typically 1% from the measured one and at worst 35% (17 crystals), and the entropy, which lacks the spins' part, up to 22% too low (4)."}, "notes": ["The force constants are from frozen waves at 4 distinct wavevectors, on a superlattice that is at least 11 Å across.", "The LO–TO splitting is from Born charges and ε∞ found by perturbation theory with PBEsol+U, on the crystal as relaxed in PBEsol+U, with a U of 2.8 eV on Cr and 2.4 eV on V, so the longitudinal modes and the highest frequency are less sure than the rest.", "The optical frequencies at Γ are without the shift of the longitudinal modes.", "The sums over the modes are given whether or not the crystal survives to each temperature, and leave out anharmonicity, thermal expansion and the spins' part.", "The forces are those of its calculated ferrimagnetic order at 0 K.", "An instability between the calculated wavevectors could be missed, as could a weak one to a uniform strain.", "The Debye temperature is that of a Debye spectrum with the same mean frequency, and can lie far from the usual one, which rests on the sound waves.", "The dispersion's lines are in the reciprocal axes of the conventional cell, and run from Γ up to the wave that doubles the primitive cell. A point with * is interpolated, which is least sure for the lowest branches, and can make a real mode imaginary. At ζ = 0 the longitudinal modes have their shift for that direction.", "Wavevectors q are in the reciprocal axes of the conventional cell.", "The remaining notes are on the crystal's structure and ground state.", "In our tests on oxides, the gap in r²SCAN with a U missed measured ones by 0.5 eV on average, and was about as often too wide as too narrow.", "r²SCAN+U can choose the wrong magnetic order, or give one to a crystal that really has none.", "With a U, an order of the d orbitals can distort a crystal far more than it really does."], "caution": "Some of these results are doubtful; see the notes after them.", "values": {"has_imaginary_modes": false, "highest_frequency_cm-1": 709, "optical_frequencies_at_gamma_cm-1": [190, 190, 194, 214, 216, 216, 272, 272, 303, 303, 305, 371, 371, 373, 402, 408, 408, 414, 420, 420, 420, 424, 424, 439, 439, 459, 475, 475, 526, 526, 529, 598, 601, 601, 613, 620, 620, 627, 678], "highest_longitudinal_frequency_at_gamma_cm-1": 709, "frequencies_at_zone_boundary_cm-1": {"q = (1/2, 0, 1/2)": [109, 113, 157, 164, 182, 214, 225, 228, 240, 263, 273, 279, 328, 339, 345, 378, 380, 383, 385, 387, 406, 417, 424, 429, 432, 436, 437, 454, 479, 482, 521, 527, 545, 550, 594, 595, 600, 603, 619, 630, 679, 696], "q = (0, 0, 3/2)": [112, 112, 167, 167, 180, 212, 212, 217, 249, 249, 268, 272, 331, 346, 346, 376, 378, 378, 380, 380, 404, 409, 409, 412, 429, 429, 456, 456, 487, 487, 530, 530, 535, 573, 599, 599, 600, 600, 620, 624, 693, 699], "q = (0, 1/2, 1)": [145, 148, 155, 155, 221, 225, 234, 236, 244, 253, 291, 298, 305, 310, 340, 345, 382, 384, 385, 385, 402, 411, 422, 436, 441, 442, 445, 452, 454, 458, 549, 553, 558, 575, 580, 585, 603, 608, 642, 645, 649, 652]}, "dispersion_cm-1": {"(ζ, 0, 0)": {"ζ = 0": [0, 0, 0, 190, 191, 194, 214, 216, 224, 272, 275, 303, 303, 305, 371, 371, 373, 402, 408, 414, 418, 420, 420, 424, 424, 427, 439, 459, 471, 475, 526, 526, 529, 543, 598, 601, 601, 613, 620, 627, 678, 695], "ζ = 3/4*": [101, 125, 171, 178, 197, 214, 216, 222, 232, 233, 263, 293, 327, 351, 355, 361, 370, 374, 384, 392, 408, 411, 418, 426, 431, 439, 444, 459, 464, 475, 532, 538, 546, 560, 593, 599, 600, 603, 629, 629, 674, 692], "ζ = 3/2": [145, 148, 155, 155, 221, 225, 234, 236, 244, 253, 291, 298, 305, 310, 340, 345, 382, 384, 385, 385, 402, 411, 422, 436, 441, 442, 445, 452, 454, 458, 549, 553, 558, 575, 580, 585, 603, 608, 642, 645, 649, 652]}, "(ζ, ζ, 0)": {"ζ = 0": [0, 0, 0, 190, 191, 194, 214, 216, 224, 272, 275, 303, 303, 305, 371, 371, 373, 402, 408, 414, 418, 420, 420, 424, 424, 427, 439, 459, 471, 475, 526, 526, 529, 543, 598, 601, 601, 613, 620, 627, 678, 695], "ζ = 1/3*": [129, 156, 162, 176, 187, 204, 226, 234, 240, 255, 279, 287, 332, 340, 342, 356, 370, 373, 385, 397, 399, 420, 421, 429, 437, 443, 446, 453, 461, 469, 540, 542, 546, 565, 586, 594, 597, 599, 637, 641, 662, 672], "ζ = 1/2": [145, 148, 155, 155, 221, 225, 234, 236, 244, 253, 291, 298, 305, 310, 340, 345, 382, 384, 385, 385, 402, 411, 422, 436, 441, 442, 445, 452, 454, 458, 549, 553, 558, 575, 580, 585, 603, 608, 642, 645, 649, 652]}, "(0, 0, ζ)": {"ζ = 0": [0, 0, 0, 190, 190, 195, 216, 216, 218, 272, 272, 303, 303, 305, 371, 371, 373, 402, 408, 408, 417, 420, 420, 421, 424, 424, 439, 439, 475, 475, 526, 526, 529, 563, 598, 601, 601, 620, 620, 625, 678, 709], "ζ = 3/4*": [63, 63, 139, 188, 193, 193, 224, 224, 235, 235, 244, 286, 330, 330, 370, 373, 373, 381, 398, 398, 409, 414, 414, 417, 426, 426, 452, 452, 473, 473, 530, 530, 533, 565, 599, 599, 611, 611, 614, 623, 681, 707], "ζ = 3/2": [112, 112, 167, 167, 180, 212, 212, 217, 249, 249, 268, 272, 331, 346, 346, 376, 378, 378, 380, 380, 404, 409, 409, 412, 429, 429, 456, 456, 487, 487, 530, 530, 535, 573, 599, 599, 600, 600, 620, 624, 693, 699]}}, "density_of_states": {"bin_width_cm-1": 40, "percent_of_modes": [0, 1, 2, 3, 7, 9, 6, 4, 6, 12, 13, 10, 0, 8, 7, 7, 4, 2]}, "mean_frequency_cm-1": 403, "mean_frequency_by_element_cm-1": {"Mg": 350, "Cr": 310, "V": 292, "O": 470}, "debye_temperature_of_the_mean_frequency_K": 773, "widest_gap_cm-1": 34, "branch_groups": [{"branches": 30, "range_cm-1": [0, 487], "kinetic_energy_percent": {"O": 46, "V": 28, "Mg": 17}}, {"branches": 12, "range_cm-1": [521, 709], "kinetic_energy_percent": {"O": 85}}], "zero_point_energy_meV_per_atom": 75.0, "vibrational_free_energy_meV_per_atom": {"50 K": 75, "100 K": 74, "200 K": 69, "298 K": 57, "600 K": -13, "1000 K": -161}, "vibrational_entropy_J_per_K_mol_atoms": {"50 K": 0.4, "100 K": 2.2, "200 K": 8.3, "298 K": 14.6, "600 K": 29.2, "1000 K": 41.3}, "isochoric_heat_capacity_J_per_K_mol_atoms": {"50 K": 1.1, "100 K": 4.9, "200 K": 13.3, "298 K": 18.1, "600 K": 22.9, "1000 K": 24.2}, "isochoric_specific_heat_at_298_K_J_per_g_K": 0.664, "mean_on_site_force_constant_N_per_m": {"Mg": 198, "Cr": 352, "V": 311, "O": 226}, "rms_displacement_along_one_axis_at_298_K_Å": {"Mg": 0.07, "Cr": 0.059, "V": 0.062, "O": 0.07}, "rms_displacement_along_one_axis_at_0_K_Å": {"Mg": 0.048, "Cr": 0.036, "V": 0.038, "O": 0.051}, "rms_displacement_by_axis_at_298_K_Å": {"Mg": {"c": 0.07, "perpendicular to c": 0.07}, "Cr": {"c": 0.057, "perpendicular to c": 0.06}, "V": {"c": 0.063, "perpendicular to c": 0.061}, "O": {"c": 0.069, "perpendicular to c": 0.07}}}, "structure": {"cell": {"a": 5.946, "c": 14.558}, "sites": [["Mg", "6c", 0, 0, 0.3745], ["Cr", "3a", 0, 0, 0], ["V", "9d", 0.5, 0, 0.5], ["O", "6c", 0, 0, 0.2388], ["O", "18f", 0.0274, 0.5053, 0.7516]], "relaxed_in": "r²SCAN+U (U = 1 eV on Cr and 1 eV on V)", "starting_structure": "a guess, made by putting other elements into another crystal's structure, and relaxing or resizing it with learned potentials"}, "ground_state": {"method": "r²SCAN+U", "program": "dft", "energy_above_hull_meV_per_atom": 2, "magnetic_order": "ferrimagnetic"}, "notes_on_the_results": {"notes": ["The zone's boundary is listed only where a wave doubles the cell. The softest mode there has 40% of its kinetic energy on V, 33% on O and 20% on Cr, and moves the atoms mostly along c.", "Its d or f orbitals are ordered, and how its modes split depends on which of their states the search found.", "The remaining notes are on the crystal's structure and ground state.", "The crystal's structure is within 0.1 Å of space group R-3m.", "The crystal's relaxation began in space group R-3m with 14 atoms in the primitive cell, and didn't keep that symmetry."]}, "run_times": {"this_property": ["r²SCAN+U single point, 74 runs (spin-polarised): from 14 s (14 atoms, 6×6×6 k-mesh) to 1.9 min (28 atoms, 108 k-points) on 16 vCPUs (AMD EPYC), summing to 92 min.", "PBEsol+U single point, 4 runs (14 atoms, spin-polarised): from 7 s (50 k-points, light settings) to 11 s (4×4×4 k-mesh) on 4 vCPUs (AMD EPYC), summing to 36 s.", "PBEsol+U search for the lowest filling of the orbitals, 2 runs (14 atoms, 16 k-points, spin-polarised, light settings): 5 to 55 s each on 4 vCPUs (AMD EPYC).", "PBEsol+U relaxation (14 atoms, 4×4×4 k-mesh, spin-polarised, 7 steps): 22 s on 4 vCPUs (AMD EPYC).", "PBEsol+U relaxation (14 atoms, 7×7×7 k-mesh, spin-polarised, 2 steps): 12 s on 16 vCPUs (AMD EPYC).", "PBEsol+U single point with band energies, 3 runs (14 atoms, 7×7×7 k-mesh, spin-polarised): from 10 s (bands at 15 k-points) to 16 s (bands at 84 k-points) on 16 vCPUs (AMD EPYC), summing to 39 s.", "PBEsol+U DFPT permittivity and Born charges with their ground state (14 atoms, 162 k-points, further k-points of its own for the field's response, spin-polarised): 71 s on 16 vCPUs (AMD EPYC).", "phonopy, phonon spectrum and thermal properties from given force constants (14 atoms): 4 s on 4 vCPUs (AMD EPYC).", "phonopy, phonon density of states from given force constants (14 atoms): 3 s on 4 vCPUs (AMD EPYC).", "phonopy, phonon dispersion from given force constants (14 atoms): 3 s on 4 vCPUs (AMD EPYC).", "Together these used 25 vCPU-hours."]}}